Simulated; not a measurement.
{"formula": "BaCa2Ti2O7", "space_group": "I4/mmm", "property": "dielectric response", "method": {"name": "r²SCAN perturbation theory, at 0 K", "program": "dft", "known_error": "In our tests against measurements, in r²SCAN, electronic permittivities over 5, in transition metals' compounds, were typically 16% too high (12 crystals)."}, "notes": ["The indices and the reflectance, at normal incidence, hold well below the gap and above the vibrations, and the polarisability is by Clausius and Mossotti's relation. A single permittivity is a mean over directions, and the single index and the reflectance follow from the mean electronic permittivity. The principal indices are listed lowest first, and the birefringence is their spread.", "Tensors have x along a and y in the plane of a and b, and a Born tensor is that of the atom at its site's listed position, with a row for each direction of the field. An element's sites are numbered in the structure's order.", "The listed frequencies are harmonic, at Γ and transverse, with each degenerate set given once, and a negative one is imaginary. Stability away from Γ wasn't calculated.", "The remaining notes are on the crystal's structure and ground state.", "The gap in r²SCAN is typically 20 to 30% too narrow, by our tests."], "caution": "Some of these results are doubtful; see the notes after them.", "structure": {"cell": {"a": 3.914, "c": 19.777}, "sites": [["Ba", "2a", 0, 0, 0], ["Ca", "4e", 0, 0, 0.1855], ["Ti", "4e", 0, 0, 0.3945], ["O", "2b", 0, 0, 0.5], ["O", "4e", 0, 0, 0.2989], ["O", "8g", 0, 0.5, 0.1052]], "relaxed_in": "r²SCAN", "starting_structure": "a calculated one, made by putting other elements into a structure from the Materials Project or the Crystallography Open Database and relaxing it with the learned potential PET-OMat"}, "values": {"static_permittivity": null, "electronic_permittivity": 5.04, "ionic_permittivity": null, "refractive_index": 2.25, "principal_refractive_indices": [2.228, 2.254, 2.254], "birefringence": 0.026, "reflectance_below_the_gap": 0.147, "electronic_polarisability_Å3_per_formula_unit": 20.8, "static_permittivity_tensor": null, "electronic_permittivity_tensor": [[5.08, 0, 0], [0, 5.08, 0], [0, 0, 4.96]], "born_charges_e": [{"site": "Ba", "mean": 2.68, "tensor": [[2.83, 0, 0], [0, 2.83, 0], [0, 0, 2.37]]}, {"site": "Ca", "mean": 2.51, "tensor": [[2.29, 0, 0], [0, 2.29, 0], [0, 0, 2.95]]}, {"site": "Ti", "mean": 6.48, "tensor": [[6.78, 0, 0], [0, 6.78, 0], [0, 0, 5.87]]}, {"site": "O1", "mean": -2.99, "tensor": [[-2.28, 0, 0], [0, -2.28, 0], [0, 0, -4.41]]}, {"site": "O2", "mean": -2.73, "tensor": [[-1.89, 0, 0], [0, -1.89, 0], [0, 0, -4.4]]}, {"site": "O3", "mean": -3.05, "tensor": [[-5.4, 0, 0], [0, -2.06, 0], [0, 0, -1.7]]}], "infrared_active_frequencies_cm-1": [-28, 125, 164, 186, 230, 237, 295, 324, 480, 530, 673], "permittivity_that_each_adds": null, "other_optical_frequencies_cm-1": [51, 157, 188, 218, 272, 279, 303, 319, 501, 524, 703], "highest_polar_longitudinal_frequency_cm-1": 773}, "ground_state": {"method": "r²SCAN", "program": "dft", "energy_above_hull_meV_per_atom": 26, "magnetic_order": "none"}, "notes_on_the_results": {"notes": ["The static permittivity is too unsure to count as a result. A polar vibration, at 28i cm⁻¹, is too near zero to tell whether the crystal would distort, since for such a vibration a real frequency under 43 cm⁻¹ can't be told from an imaginary one. From the electrons and the real vibrations alone, the static permittivity would be 37.9 in the plane of a and b and 36.9 along c, with a mean of 37.6. That leaves out a polar vibration that came out imaginary or at zero, so a real crystal's value may be far higher for a field along that vibration's dipole.", "The lowest optical vibration's kinetic energy is 57% O and 35% Ca, and the highest one's 80% O and 19% Ti.", "By site, the lowest vibration's kinetic energy is 45% O2 and 35% Ca.", "The structure's symmetry forbids piezoelectricity."]}, "run_times": {"this_property": ["r²SCAN DFPT Γ-point phonons, permittivity and Born charges with their ground state (12 atoms, 100 k-points, further k-points of its own for the field's response): 47 s on 4 vCPUs (AMD EPYC 9R45)."]}}